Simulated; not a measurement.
{"step": "2 NH* → NH2* + N*", "face": "W(110)", "about": "Part of a network of reactions for the thermal atomic layer deposition of W on itself. The slab was cut from the crystal at rev-vdW-DF2's lattice (a = 3.172 Å), and is 6.7 Å thick, with its lowest 50% of atoms held. In rev-vdW-DF2's tests of this slab with Cl, CO and an adatom, a finer k-mesh than the energies' moved an energy of adsorption by up to 0.04 eV (2.1%), a wider cell (where the site was the same) by 0.010 eV (0.5%), and more held layers by 0.02 eV (0.8%), where the percentages are of those energies' mean size.", "method": "Plane-wave PAW DFT in our DFT code. rev-vdW-DF2 made the structures and vibrations, from starts that learned potentials proposed, and r²SCAN+rVV10, optB88-vdW and RPBE are single points on those structures. optB88-vdW is close kin to rev-vdW-DF2, so their agreement shows little, and RPBE has no dispersion, so it binds large fragments too weakly. A star marks what is adsorbed. Each fragment is alone in its cell on a clean face, where a film that grows is crowded and rough. Energies are electronic, with no zero-point energy unless they say so. The slab is W64, with its lowest 32 atoms held, in a cell of 1.14 nm² by 22.5 Å, with a dipole correction. Its k-mesh is 3×3 for structures and 3×3 for energies, which are extrapolated from a Gaussian smearing of 0.2 eV. Each energy had a search for lower electronic states. rev-vdW-DF2's also tested for a magnet, and the other methods have spin only where it found one. Wavenumbers are with the slab held still, so by the reduced mass the stretch of a bond to one of its atoms is too low, by up to about half where that atom is much the lighter. Reactants and products are each at their lowest found, and apart, from runs that aren't among those timed here. Atoms count as bonded within 1.22 times the sum of their covalent radii plus 0.1 Å, and hollows of different stacking aren't told apart.", "search": "The learned potential PET-MAD began 18 scans and 40 guesses with the bonds half made, and refined the lowest, which it also tried at 24 other places. Another learned potential climbed from 32 copies of the lowest tops. DFT tried 2 of the lowest paths, and a lower one may exist. Moves between sites and conformers are taken to be faster than the step. One calculator jumped between all these structures, which is the likely cause of any warning on its trajectory's energy.", "known_errors": ["Against 15 barriers of small molecules on Ru, Rh, Ir and NiAl, derived from measurements (three are those of functionals that match molecular beams, one of them RPBE), the mean absolute error was 0.41 eV (46% of the mean size) in rev-vdW-DF2, 0.50 (55%) in r²SCAN+rVV10, 0.35 (39%) in optB88-vdW and 0.16 (18%) in RPBE. On average rev-vdW-DF2 put the 7 from the gas 0.56 eV (77%) too low, the 5 splittings on the surface 0.29 eV (31%) too low and the 3 recombinations 0.28 eV (22%) too high. In rev-vdW-DF2, 29 differences between them of over 0.2 eV (0.87 on average) were 58% off, and 86% had the right sign. So rev-vdW-DF2 missed our pass mark (0.2 eV and 25%, with differences under 50% off and 85% right in sign). RPBE met it. Trends between faces are barely tested. No measured case had a halogen, a precursor or a large ligand, or was on Mo or a silicide.", "A random 162 steps were searched again on PET-MAD alone, about three times as hard and from another seed. In rev-vdW-DF2 its top was over 0.1 eV lower (about 14% of a typical barrier) in 24, and that much higher in 11. Only 10 of the lower ones were converged saddles that lead to the products, and those were at most 0.5 eV lower.", "As a test of the program alone, VASP made r²SCAN+rVV10 single points on the same structures for 1099 steps of smaller fragments without spin. Its barriers differed from our DFT code's by a mean 0.004 eV (0.6% of their mean size), and by at most 0.03."], "outcome": "The top is a saddle that was converged on DFT's forces, with a negative curvature along its mode. DFT relaxations from its two sides gave the structures before and after it. Those could stop at 0.05 eV/Å, so either may be a shelf and no true minimum.", "top_above_the_reactants_eV": {"rev-vdW-DF2": 1.65, "r²SCAN+rVV10": 1.74, "optB88-vdW": 1.7, "RPBE": 1.68, "range": "0.09 eV, 5% of their mean size (0.09 eV without RPBE)"}, "reaction_energy_eV": {"rev-vdW-DF2": 0.76, "r²SCAN+rVV10": 0.83, "optB88-vdW": 0.72, "RPBE": 0.65, "range": "0.18 eV, 24% of their mean size (0.11 eV without RPBE)", "signs": "agree"}, "rates": {"about": "By transition-state theory, at kT/h over the highest in free energy of the top and the two sides, with no tunnelling, diffusion or count of equivalent paths. Where two fragments meet, a constant is per site, and is to be multiplied by both coverages. The adsorbate's atoms vibrate harmonically on a rigid slab, with imaginary modes and those under 50 cm⁻¹ raised to that, which understates the entropy of what is loosely bound.", "°C": [200, 300, 400], "forward": {"rev-vdW-DF2_zero_point_change_to_the_top_eV": -0.13, "rev-vdW-DF2_prefactor_over_the_top_at_300_°C_per_s": "7.0e+12", "log10_rate_constant_per_s": {"rev-vdW-DF2": [-3.5, -0.6, 1.4], "r²SCAN+rVV10": [-4.4, -1.4, 0.8], "optB88-vdW": [-4.0, -1.0, 1.1], "RPBE": [-3.8, -0.8, 1.2], "range": [0.9, 0.8, 0.6], "range_without_RPBE": [0.9, 0.8, 0.6]}}, "backward": {"rev-vdW-DF2_zero_point_change_to_the_top_eV": -0.16, "rev-vdW-DF2_prefactor_over_the_top_at_300_°C_per_s": "5.0e+12", "log10_rate_constant_per_s": {"rev-vdW-DF2": [4.8, 6.2, 7.2], "r²SCAN+rVV10": [4.6, 6.1, 7.1], "optB88-vdW": [4.0, 5.5, 6.6], "RPBE": [3.4, 5.1, 6.2], "range": [1.4, 1.1, 1.0], "range_without_RPBE": [0.8, 0.7, 0.6]}}}, "in_rev-vdW-DF2": {"apart": {"NH*": "N to 3 W", "NH2*": "N to 2 W", "N*": "N to 3 W"}, "along_the_path": {"before": {"eV_against_the_top_on_the_structures_mesh": -1.59, "parting_N3–H4_Å": 1.02, "forming_N1–H4_Å": 3.06, "bonded": "N to 3 W (×2)"}, "top": {"eV_against_the_top_on_the_structures_mesh": 0.0, "parting_N3–H4_Å": 1.38, "forming_N1–H4_Å": 1.3, "bonded": "N to 3 W (×2); H to 1 W"}, "after": {"eV_against_the_top_on_the_structures_mesh": -0.66, "parting_N3–H4_Å": 2.19, "forming_N1–H4_Å": 1.03, "bonded": "N to 2 W; N to 3 W"}}, "at_the_top": {"bonds_to_the_slab_Å": {"N1–W(s)": [2.1, 2.16, 2.41], "N3–W(s)": [2.03, 2.03, 2.12], "H4–W(s)": [2.05]}, "own_bonds_Å": {"N1–H2": 1.03, "N1–H4": 1.3}, "bader_charge_e": -1.86, "bader_charges_e": {"N1": -1.35, "H2": 0.39, "N3": -1.34, "H4": 0.44}, "work_function_eV": {"clean": 5.02, "with_it": 4.76}, "d_band_centre_of_the_bonded_atoms_when_clean_eV": 0.0, "largest_move_of_a_slab_atom_Å": 0.15, "wavenumbers_cm-1": "1563i 235 370 420 473 518 574 707 749 1009 1501 3369", "structure_Å": "N1 0.00 0.00 1.46; H2 0.04 -0.49 2.36; N3 -1.00 2.35 1.22; H4 -0.48 1.18 1.74; W(s) -0.46 -1.90 0.06; W(s) -1.48 0.67 0.03; W(s) 1.46 0.58 0.06; W(s) -2.36 3.29 0.05; W(s) 0.43 3.21 0.06"}}, "run_times": ["a search for a fragment's poses with the learned potential PET-MAD (66 atoms): 72 s on 16 vCPUs (Intel Xeon).", "a search for a step's saddles with the learned potential PET-MAD (68 atoms): 1,056 s on 16 vCPUs (AMD EPYC 9755).", "rev-vdW-DF2 search for a saddle and its ends in our DFT code, with the learned potential PET-MAD choosing the steps (68 atoms): 1,692 s on 16 vCPUs (AMD EPYC 9755).", "rev-vdW-DF2 relaxation of a slab in our DFT code (64 atoms): 78 s on 16 vCPUs (Intel Xeon).", "rev-vdW-DF2 single point on a slab in our DFT code, with a search for lower electronic states, 3 runs (64 to 68 atoms): 35 to 590 s each on 16 vCPUs (AMD EPYC, AMD EPYC 9755).", "r²SCAN+rVV10 single point on a slab in our DFT code, with a search for lower electronic states, 2 runs (64 to 68 atoms): 196 to 354 s each on 16 vCPUs (AMD EPYC 9755, Intel Xeon).", "optB88-vdW single point on a slab in our DFT code, with a search for lower electronic states, 2 runs (64 to 68 atoms): 75 to 104 s each on 16 vCPUs (AMD EPYC, AMD EPYC 9755).", "RPBE single point on a slab in our DFT code, with a search for lower electronic states, 2 runs (64 to 68 atoms): 36 to 69 s each on 16 vCPUs (AMD EPYC, AMD EPYC 9755).", "searches for saddles and their ends with a learned potential, and not DFT (68 atoms): 14 s on one shared H100.", "rev-vdW-DF2 force constants of an adsorbate by finite differences in our DFT code (68 atoms): 1,276 s on 16 vCPUs (AMD EPYC 9755)."]}